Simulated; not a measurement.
{"formula": "Ta4PtC2", "space_group": "Cmcm", "property": "optical response and colour of a metal", "method": {"name": "r²SCAN", "program": "dft", "known_error": "In our tests on 21 metals, its reflectance near 633 nm missed the measured one by 4 percentage points in the median, but by 19 to 28 in copper, TiN and AuAl₂, and in an earlier test by 38 in VN."}, "notes": ["The spectrum is that of independent particles, without local fields or spin–orbit coupling. The free electrons' damping isn't calculated, but taken as 0.1 eV. The transitions between bands are smeared by 0.1 eV, and their lifetimes, which would smooth peaks and dips, are left out.", "A reflectance is a flat surface's at normal incidence, and the colour is that of its mirror reflection in daylight. They and ε are means over polarisations. The film is free-standing and has that mean ε, and the sunlight is AM1.5G. The sphere is far smaller than the wavelength, and a value for a range is a mean over photon energy.", "The lowest plasmon is taken as the first energy at which ε₁ rises through zero with an ε₂ under 2, or under 5 if that zero is sharp. The strongest peak of energy loss can lie far higher. Over 8 eV ε₁ often grazes zero, so the plasmon can be many eV wide, and another zero could have counted. Its energy hasn't been tested against measurement."], "structure": {"cell": {"a": 3.228, "b": 10.763, "c": 11.298}, "sites": [["Ta", "4a", 0, 0, 0], ["Ta", "4c", 0, 0.4145, 0.25], ["Ta", "8f", 0, 0.2605, 0.6046], ["Pt", "4c", 0, 0.1093, 0.25], ["C", "8f", 0, 0.3673, 0.0612]], "relaxed_in": "r²SCAN", "starting_structure": "a calculated one from the Alexandria database"}, "values": {"unscreened_plasma_energy_of_free_electrons_eV": 3.4, "least_unscreened_plasma_energy_over_polarisations_eV": 2.35, "polarisation_of_plasmon_and_onset": "along a", "lowest_plasmon_eV": 21.88, "interband_onset_eV": null, "reflectance_percent": {"450 nm": 47, "550 nm": 53, "633 nm": 56, "650 nm": 57}, "permittivity_at_633_nm": {"ε1": 0.13, "ε2": 21}, "interband_ε2": {"0.5 eV": 79, "0.75 eV": 62, "1 eV": 47, "1.25 eV": 38, "1.5 eV": 29, "2 eV": 21, "3 eV": 13, "5 eV": 12}, "colour_CIELAB": {"L*": 78, "a*": -1, "b*": 6, "C*": 6}, "sunlight_absorbed_by_an_opaque_piece_percent": 41, "daylight_through_a_10_nm_film_percent": 23, "width_of_hyperbolic_range_eV": 0.0, "absorption_of_a_small_sphere_in_water_um2_per_um3": {"400 to 700 nm": 15, "700 to 1350 nm": 4.1}, "mean_interband_ε2_from_800_to_2500_nm": 49}, "ground_state": {"method": "r²SCAN", "program": "dft", "energy_above_hull_meV_per_atom": 51, "magnetic_order": "none"}, "notes_on_the_results": {"notes": ["The free electrons' plasma energy is 3.40 eV (4.7 along a, 2.4 along b and 2.7 along c). The plasmon is given for light polarised along a, where the crystal conducts best. That polarisation's ε₁ first rises through zero at 2.20 eV, but with an ε₂ of 15 that is too damped to count as a plasmon. The lowest zero that is sharp, or has little loss, is the plasmon at 21.88 eV.", "For light polarised along a, the ε₂ of the transitions between bands is already over 1 at 0.3 eV, the lowest energy that is looked at, so no onset is given. A clear window, in which it stays under 1 just above the plasmon, is looked for only where the plasmon lies under 5 eV.", "At 633 nm, by axis, ε is −4.9 + 14i along a, −3.2 + 21i along b and 8.5 + 28i along c. Depending on the polarisation, it reflects 56% along a, 58% along b and 55% along c, a contrast of 2 points by the unrounded values.", "The absorption of a small sphere of it in water has no strong, clear peak between 0.5 and 5 eV, but rises to 36 μm² per μm³ by 5 eV. The sphere's plasmon needs ε₁ near −3.5 and a small ε₂.", "From 0.3 eV, the lowest energy that is looked at, to 2.80 eV, ε₁ is negative for one polarisation and positive for another, and that is the widest of several such stretches. But to count as hyperbolic it has to be larger in size than ε₂ in both, and no such range is 0.05 eV wide. Within that stretch it comes nearest at 0.32 eV, where ε is −115 + 184i along a, 44 + 71i along b and −6.4 + 64i along c."]}, "run_times": {"this_property": ["r²SCAN single point with independent-particle optics (14 atoms, 324 k-points, 191 bands, k·p interpolation between the k-points): 3.4 min on 4 vCPUs (AMD EPYC)."]}}